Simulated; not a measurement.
{"formula": "K2BaSnTe4", "space_group": "I-42m", "property": "relaxed structure and formation energy", "method": {"name": "r²SCAN+rVV10", "program": "dft", "known_error": "On compounds with a large volume per atom in our tests, it missed measured formation enthalpies by 0.06 eV per atom and volumes by 1.7% on average. Its competing phases and elements may have used any of our builds. Put on one zero, their energies agreed within 0.13 meV per atom in nine of ten, but about one magnetic run in fifty ended in another state."}, "notes": ["A learned potential took the relaxation's first steps, and DFT finished it. No distortion of lower symmetry was looked for, except any that an order of spins or orbitals brings, so the crystal may be unstable against one.", "The values with spin–orbit coupling rest on a further run, with no atom moved. All the others leave it out.", "The hull is built from a list of measured and predicted phases of these elements, in the same method. Most of those were relaxed by a learned potential and then loosely by DFT, which in a few left the potential's cell as it was.", "The formation energy is relative to bcc K, bcc Ba, grey Sn and trigonal Te.", "Our list of phases has no other structure of this formula, so none was compared.", "The relaxed crystal is itself among the listed phases, one from the Materials Project.", "Without spin–orbit coupling, a narrow gap in r²SCAN+rVV10 of a compound of Sb, Te, Hg or Tl can be too wide as well as too narrow."], "structure": {"cell": {"a": 8.402, "c": 8.339}, "sites": [["K", "4c", 0, 0.5, 0], ["Ba", "2a", 0, 0, 0], ["Sn", "2b", 0, 0, 0.5], ["Te", "8i", 0.1925, 0.1925, 0.3082]], "relaxed_in": "r²SCAN+rVV10", "before_relaxation": {"source": "a calculated one from the Materials Project", "space_group": "I-42m", "cell": {"a": 8.61, "c": 8.5}, "sites": [["K", "4c", 0, 0.5, 0], ["Ba", "2a", 0, 0, 0], ["Sn", "2b", 0, 0, 0.5], ["Te", "8i", 0.1894, 0.1894, 0.3095]]}}, "values": {"formation_energy_eV_per_atom": -1.155, "energy_above_hull_meV_per_atom": 2, "cohesive_energy_eV_per_atom": 3.35, "band_gap_eV": 1.12, "gap_is_direct": true, "least_direct_gap_eV": 1.12, "density_g_per_cm3": 4.77, "volume_Å3_per_atom": 36.79, "magnetic_order": "none", "formation_energy_with_spin_orbit_eV_per_atom": -1.151, "band_gap_with_spin_orbit_eV": 1.1, "least_direct_gap_with_spin_orbit_eV": 1.1, "dimensions_of_bonding": 3, "is_polar": false, "nearest_neighbours_Å": {"Sn–Te": 2.79, "Ba–Te": 3.44, "K–Te": 3.44}, "neighbours": {"K": "8 Te (4 at 3.44 and 4 at 3.99 Å) [distorted KTe₈ triangular dodecahedron]", "Ba": "8 Te (4 at 3.44 and 4 at 3.99 Å) [distorted BaTe₈ triangular dodecahedron]", "Sn": "4 Te at 2.79 Å [SnTe₄ tetrahedron]", "Te": "1 Sn at 2.79 Å, 2 Ba at 3.44 and 3.99 Å and 4 K (2 at 3.44 and 2 at 3.99 Å)"}, "lowest_mixture_of_other_formulas": [{"formula": "K2SnTe3", "space_group": "Cmce", "share_of_atoms": 0.75, "formation_energy_eV_per_atom": -0.839, "structure_is_from": "the Materials Project"}, {"formula": "BaTe", "space_group": "Fm-3m", "share_of_atoms": 0.25, "formation_energy_eV_per_atom": -2.114, "structure_is_from": "the Materials Project"}], "energy_above_that_mixture_meV_per_atom": 2}, "measured": ["Measured on K2BaSnTe4 (cubic): density 4.745 g/cm³ (single crystal, calculated from X-ray cell)."], "notes_on_the_results": {"notes": ["Through its 8 Te, Ba shares edges with 2 Sn, and corners with 8 Ba and 4 Sn. Through its 4 Te, Sn shares edges with 2 Ba, and corners with 4 Ba. That count leaves out K.", "No moments survive from a start with parallel spins.", "The band gap is direct, at the zone-boundary point k = (1, 0, 0). Here k is in the reciprocal axes of the conventional cell."]}, "run_times": {"relaxation_and_ground_state": ["r²SCAN+rVV10 single point, 2 runs (8 atoms): 7 s (3×3×3 k-mesh) and 14 s (32 k-points, spin-polarised) on 4 vCPUs (Intel Xeon 6975P-C).", "r²SCAN+rVV10 relaxation, 2 runs (8 atoms): 13 s (32 k-points, 7 steps) and 14 s (5×5×5 k-mesh, 2 steps) on 4 vCPUs.", "r²SCAN+rVV10 single point with band energies, 2 runs (8 atoms, 32 k-points): 8 s (bands at 3 k-points) and 33 s (bands at 39 k-points) on 4 vCPUs (Intel Xeon).", "r²SCAN+rVV10+SOC single point with band energies (8 atoms, 3×3×3 k-mesh, bands at 8 k-points): 99 s on 4 vCPUs (AMD EPYC 7R43).", "Together these used 13 vCPU-minutes."]}}